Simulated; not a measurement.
{"film": "amorphous WO₃", "gas": "H₂", "method": "Plane-wave PAW DFT in VASP 6.6.1, at Γ, in fixed periodic cells with one neutral molecule or atom of the gas. The learned potential PET-MAD-S 1.6, with D3, proposed the sites and paths, and chose the optimiser's steps. Any structure here was then relaxed on r²SCAN+rVV10's own forces, with a cutoff of 400 eV and VASP's standard PAW datasets for most non-metals. Those settings also gave the vibrations, and leave multiple bonds such as N₂'s about 1% too long. Energies are single points at those structures, with more accurate datasets and a cutoff of 600 eV, in r²SCAN+rVV10, rev-vdW-DF2, PBE0-D3(BJ) and r²SCAN. The last lacks long-range dispersion, and any of them may prefer another site or path than the first's. Spin is assumed to be absent. Energies have no zero-point or thermal term, unless they say so.", "cells": "The film is modelled by 6 periodic cells, with no surface, which were chosen from 7 for a low energy and a wide gap. First the learned potential PET-MAD-S 1.6 quenched them from the melt at a median of about 70 K/ps, with springs to keep hot anions from pairing. r²SCAN, in an earlier build of our DFT code, then aged each by keeping whichever of over 100 local disturbances lowered it, and r²SCAN+rVV10 relaxed it to zero stress. The cells that are wide enough to use are open ones, with large voids and many terminal O. This case tried 3 of them, with their atoms relaxed again in VASP.", "check_against_measurements": "This case has no verdict of its own. r²SCAN+rVV10's medians, with zero-point energy, were compared with measurements by marks that were set beforehand. For He, Ne, H₂, O₂, Ar and N₂ in plain, melt-quenched amorphous SiO₂ they're 0.07 eV from silica glass's heats of solution on average, and five bind too strongly. That passes the mark of 0.1 eV, but is 64% of their mean size, so it shows little more than that they're small. SiO₂ of ordinary density that was built by bond switching does the same.", "known_errors": "These are in r²SCAN+rVV10, with percentages of the values' mean size. A case's cells scatter by 0.12 eV (33%) on average, as a standard deviation, so a median of five is itself rough. In cells of 22 films, nearly all of light elements, eight k-points, relaxing at the final settings, or single points in a second code (our DFT code) each moved the value by at most 0.006 eV (under 2%) on average, as did eight copies of the cell with one molecule, in the learned potential. A harder search from another seed found a site more than 0.05 eV lower in 1 of 30 cells, by 0.38 eV (57% of that one).", "film_alone": {"atoms_in_a_cell": {"O": 81, "W": 27}, "density_g_per_cm3": 4.88, "median_gap_at_Γ_eV": {"r²SCAN+rVV10": 2.69, "rev-vdW-DF2": 2.37, "PBE0-D3(BJ)": 4.42, "r²SCAN": 2.69}}, "definitions": "A cell's energy of solution is that of moving one molecule or atom from the vacuum to the lowest site found in that cell, and is negative where it binds. The gas has to stay whole, with no new covalent bond, though it may bind to a metal's ion, and H₂O, NH₃, HF and H₂ to any cation. The potential relaxed it from dozens of starts in each cell, and r²SCAN+rVV10 from the lowest few of those. A real film also has rare sites that cells so small lack, which could hold the first of a gas more tightly. The gas's vibrations are harmonic, with the film held. One whose force constant is negative or under 0.05 eV/Å² is listed as soft, and is raised to that wherever it's used. The film's strain energy is that of its atoms as they stand, with the gas taken away, minus the relaxed film's. Two of the film's atoms count as bonded up to 0.33 Å beyond their covalent radii's sum, but not a metal to a metal, Si or Ge, nor two cations that only share an edge. A bond is listed as broken or made only if their distance also changes by more than 0.5 Å.", "cells_with_a_value": 3, "doubts": ["Some of these results are doubtful; see the notes after them."], "free_gas_in_r²SCAN+rVV10": {"bonds_Å": [0.742], "wavenumbers_per_cm": [4400]}, "median_energy_of_solution_eV": {"r²SCAN+rVV10": -0.13, "rev-vdW-DF2": -0.11, "PBE0-D3(BJ)": -0.14, "r²SCAN": -0.07}, "methods_with_dispersion_agree": {"on_the_sign": true, "spread_eV": 0.03, "as_a_percent_of_r²SCAN+rVV10's": 23}, "r²SCAN+rVV10's_median_with_the_gas's_zero-point_energy_eV": -0.06, "by_cell": {"cell 1": {"energy_above_the_free_gas_eV": {"r²SCAN+rVV10": -0.13, "rev-vdW-DF2": -0.11, "PBE0-D3(BJ)": -0.14, "r²SCAN": -0.04}, "r²SCAN+rVV10": {"zero-point_energy_above_the_free_gas's_eV": 0.07, "gas's_wavenumbers_per_cm": [180, 190, 210, 270, 320, 4350], "gas's_bonds_Å": [0.746], "nearest_contacts_Å": "H···O 2.67, H···O 2.72, H···O 2.90, H···O 2.91, H···O 2.95, H···O 2.97", "gas's_Bader_charge": 0.01, "from_its_centre_to_the_untouched_film's_nearest_atom_Å": 2.9, "film's_largest_move_Å": "O 0.06", "film's_strain_energy_eV": 0.0, "film's_bonds_changed": "none", "gas's_atoms_from_its_centre_Å": "H -0.08 -0.22 -0.29; H 0.08 0.22 0.29", "film's_atoms_within_4_Å_of_that_centre": "O 1.91 1.97 -1.13; O -2.98 -0.41 0.17; O 0.73 1.77 2.36; O 0.88 -2.71 1.06; O 0.00 -2.60 -1.60; O 0.48 -0.70 3.02; O -1.67 -1.81 2.02; O -1.73 0.74 2.59; O -2.31 0.80 -2.22; O 3.08 0.74 1.29; O 3.28 -0.54 -1.10; W -2.91 -0.45 2.04; W 3.33 1.27 -0.52; W 0.17 -2.46 2.71; W 1.05 -3.63 -0.75; W -3.67 0.04 -1.53"}}, "cell 2": {"energy_above_the_free_gas_eV": {"r²SCAN+rVV10": -0.12, "rev-vdW-DF2": -0.1, "PBE0-D3(BJ)": -0.14, "r²SCAN": -0.07}, "r²SCAN+rVV10": {"zero-point_energy_above_the_free_gas's_eV": 0.06, "gas's_wavenumbers_per_cm": ["soft", 130, 180, 240, 440, 4340], "gas's_bonds_Å": [0.747], "nearest_contacts_Å": "H···O 2.65, H···O 2.67, H···W 2.95, H···O 2.95, H···O 3.04, H···W 3.65", "gas's_Bader_charge": 0.01, "from_its_centre_to_the_untouched_film's_nearest_atom_Å": 2.89, "film's_largest_move_Å": "O 0.05", "film's_strain_energy_eV": 0.01, "film's_bonds_changed": "none", "gas's_atoms_from_its_centre_Å": "H 0.05 -0.36 0.10; H -0.05 0.36 -0.10", "film's_atoms_within_4_Å_of_that_centre": "O 1.89 2.19 -0.16; O 0.70 -1.76 2.25; W 2.87 0.66 -0.33; O 2.43 -0.31 -1.79; O 2.79 -0.31 1.18; W 2.29 -1.45 2.77"}}, "cell 3": {"energy_above_the_free_gas_eV": {"r²SCAN+rVV10": -0.16, "rev-vdW-DF2": -0.14, "PBE0-D3(BJ)": -0.19, "r²SCAN": -0.08}, "r²SCAN+rVV10": {"zero-point_energy_above_the_free_gas's_eV": 0.07, "gas's_wavenumbers_per_cm": ["soft", 130, 200, 240, 490, 4310], "gas's_bonds_Å": [0.749], "nearest_contacts_Å": "H···O 2.68, H···O 2.77, H···W 2.84, H···O 2.88, H···O 2.90, H···O 3.20", "gas's_Bader_charge": 0.01, "from_its_centre_to_the_untouched_film's_nearest_atom_Å": 2.74, "film's_largest_move_Å": "O 0.08", "film's_strain_energy_eV": 0.01, "film's_bonds_changed": "none", "gas's_atoms_from_its_centre_Å": "H 0.17 0.31 -0.12; H -0.17 -0.31 0.12", "film's_atoms_within_4_Å_of_that_centre": "O 0.14 -0.44 2.78; W 1.82 -0.51 2.13; O 2.84 -0.26 0.38; O 1.59 -2.21 1.42; O -1.05 -2.87 1.13; O 2.09 1.32 2.23; O -2.58 1.54 1.61; O -3.58 -0.73 -0.02; O -0.05 2.82 2.34; O -2.74 -0.79 -2.70; O 0.62 3.80 -1.06"}}}, "notes_on_the_results": {"doubts": ["At cell 1's lowest site, the relaxation stopped at its limit, with forces of up to 0.04 eV/Å."]}, "run_times": ["r²SCAN+rVV10 relaxation and vibrations of the free gas, in VASP (2 atoms): 198 s on 16 vCPUs (AMD EPYC).", "single points in r²SCAN+rVV10, then rev-vdW-DF2, then r²SCAN, then PBE0-D3(BJ), in VASP, 10 runs (2 to 110 atoms): 162 to 11,611 s each on 16 vCPUs (AMD EPYC, Intel Xeon).", "r²SCAN+rVV10 relaxation of the film alone, in VASP, 3 runs (108 atoms): 935 to 4,191 s each on 16 vCPUs (AMD EPYC, Intel Xeon).", "the search for sites and paths with the learned potential PET-MAD-S 1.6, 3 runs (110 atoms): 2,405 to 4,347 s each on 16 vCPUs (AMD EPYC).", "r²SCAN+rVV10 relaxation of the gas at a site, in VASP, 12 runs (110 atoms): 738 to 5,944 s each on 16 vCPUs (AMD EPYC, Intel Xeon).", "r²SCAN+rVV10 search for the saddle at a top, in VASP, 48 runs (110 atoms): 1,572 to 15,540 s each on 16 vCPUs (AMD EPYC, Intel Xeon).", "r²SCAN+rVV10 relaxations from both sides of the highest top, in VASP, 3 runs (110 atoms): 2,425 to 12,030 s each on 16 vCPUs (AMD EPYC, Intel Xeon).", "single points in r²SCAN+rVV10, in VASP, 6 runs (108 atoms): 1,017 to 1,321 s each on 16 vCPUs (AMD EPYC, Intel Xeon).", "r²SCAN+rVV10 vibrations of the gas in the held film, in VASP, 6 runs (110 atoms): 1,089 to 1,705 s each on 16 vCPUs (AMD EPYC, Intel Xeon)."]}